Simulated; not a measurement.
{"formula": "CsAsH2", "space_group": "Pmmn", "property": "relaxed structure and formation energy", "method": {"name": "r²SCAN+rVV10", "program": "dft"}, "notes": ["A learned potential took the relaxation's first steps, and DFT finished it. No distortion of lower symmetry was looked for, except any that an order of spins or orbitals brings, so the crystal may be unstable against one.", "The hull is built from a list of measured and predicted phases of these elements, in the same method. Most of those were relaxed by a learned potential and then loosely by DFT, which in a few left the potential's cell as it was.", "The formation energy leaves out zero-point energy, which matters with so much hydrogen.", "The formation energy is relative to bcc Cs, grey As and H₂ molecules.", "The gap in r²SCAN+rVV10 is typically 20 to 30% too narrow, by our tests."], "structure": {"origin_choice": 2, "cell": {"a": 4.736, "b": 5.998, "c": 7.658}, "sites": [["Cs", "2a", 0.25, 0.25, 0.2453], ["As", "2a", 0.25, 0.25, 0.7644], ["H", "4f", 0.0182, 0.25, 0.6259]], "relaxed_in": "r²SCAN+rVV10", "before_relaxation": {"source": "a calculated one from the Alexandria database", "space_group": "Pnma", "cell": {"a": 15.58, "b": 6.04, "c": 4.822}, "sites": [["Cs", "4c", 0.1225, 0.25, 0.2421], ["As", "4c", 0.384, 0.25, 0.2428], ["H", "4c", 0.3138, 0.25, 0.4702], ["H", "4c", 0.3151, 0.25, 0.0114]]}}, "values": {"formation_energy_eV_per_atom": -0.322, "energy_above_hull_meV_per_atom": 24, "cohesive_energy_eV_per_atom": 2.45, "band_gap_eV": 1.89, "gap_is_direct": false, "least_direct_gap_eV": 2.05, "density_g_per_cm3": 3.2, "volume_Å3_per_atom": 27.19, "magnetic_order": "none", "dimensions_of_bonding": 3, "is_polar": false, "nearest_neighbours_Å": {"As–H": 1.53, "Cs–H": 3.11}, "neighbours": {"Cs": "6 H (2 at 3.11 and 4 at 3.40 Å) and 5 As (1 at 3.68 and 4 at 3.82 Å) [1 more As at 3.98 Å]", "As": "2 H at 1.53 Å (92° apart) and 5 Cs (1 at 3.68 and 4 at 3.82 Å)", "H": "1 As at 1.53 Å and 3 Cs (1 at 3.11 and 2 at 3.40 Å)"}, "lowest_mixture_of_other_formulas": [{"formula": "CsAsH", "space_group": "C2/m", "share_of_atoms": 0.75, "formation_energy_eV_per_atom": -0.43, "structure_is_from": "Alexandria"}, {"formula": "H2", "space_group": "I4/mmm", "share_of_atoms": 0.25, "formation_energy_eV_per_atom": -0.004, "structure_is_from": "the Materials Project"}], "energy_above_that_mixture_meV_per_atom": 2}, "notes_on_the_results": {"notes": ["The crystal's relaxation began in space group Pnma with 16 atoms in the primitive cell, and ended within 0.03 Å of the higher symmetry of space group Pmmn.", "The crystal lies 24 meV per atom above another structure of this formula, one from our own calculations in space group Amm2. That structure has a formation energy of −0.346 eV per atom and 22.8 Å³ per atom, and is listed with 4 atoms in its primitive cell. On its own mesh of k-points, that structure's gap is 1.6 eV in r²SCAN+rVV10.", "No moments survive from a start with parallel spins.", "The band gap is indirect, from Γ to the zone-boundary point k = (0.5, 0.5, 0). The least direct gap lies at Γ. Here k is in the reciprocal axes of the conventional cell."], "on_the_method": {"known_error": "On compounds with a large volume per atom in our tests, it missed measured formation enthalpies by 0.06 eV per atom and volumes by 1.7% on average. Its competing phases and elements may have used any of our builds. Put on one zero, their energies agreed within 0.13 meV per atom in nine of ten, but about one magnetic run in fifty ended in another state."}}, "run_times": {"relaxation_and_ground_state": ["r²SCAN+rVV10 single point, 3 runs: from 10 s (8 atoms, 180 k-points) to 21 s (16 atoms, 24 k-points, spin-polarised) on 4 vCPUs (Intel Xeon), summing to 43 s.", "r²SCAN+rVV10 relaxation, 2 runs (16 atoms): 7 s (100 k-points, 2 steps) and 10 s (24 k-points, 7 steps) on 16 vCPUs (AMD EPYC).", "r²SCAN+rVV10 relaxation (8 atoms, 54 k-points, 2 steps): 10 s on 4 vCPUs (Intel Xeon).", "r²SCAN+rVV10 single point with band energies, 2 runs (8 atoms, 54 k-points): 9 s (bands at 16 k-points) and 11 s (bands at 72 k-points) on 4 vCPUs (Intel Xeon).", "Together these used 9.4 vCPU-minutes."]}}